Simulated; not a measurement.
{"formula": "Li2Sn5Cl12", "space_group": "C2/m", "property": "electric field gradients and quadrupole couplings", "method": {"name": "r²SCAN+rVV10", "program": "dft", "known_error": "In our tests on 74 crystals, 83 quadrupole couplings of various elements lay typically 10% from the measured ones, and within 25% four times in five, though small ones can be far off."}, "notes": ["The gradients are for atoms at rest. Vzz is the tensor's principal value of largest size. A coupling is the size of eQVzz/h, for the isotope's tabulated quadrupole moment Q (Stone, IAEA, INDC(NDS)-0833, 2021). A site's number counts its element's sites in the structure's order.", "Spin–orbit coupling is left out, which can move the gradients at and beside Sn. In our tests it moved some heavy elements' by next to nothing, and Bi's in Bi₂Se₃ by over half.", "The remaining notes are on the crystal's structure and ground state.", "The gap of a halide in r²SCAN+rVV10 is typically 25 to 35% too narrow, by our tests."], "structure": {"cell": {"a": 15.846, "b": 7.494, "c": 8.904, "beta": 107.32}, "sites": [["Li", "4g", 0, 0.2199, 0], ["Sn", "2c", 0, 0, 0.5], ["Sn", "4i", 0.3191, 0, 0.6828], ["Sn", "4i", 0.3272, 0, 0.1862], ["Cl", "4i", 0.0068, 0, 0.8092], ["Cl", "4i", 0.4972, 0, 0.7919], ["Cl", "8j", 0.1407, 0.2569, 0.5771], ["Cl", "8j", 0.1645, 0.2608, 0.0942]], "relaxed_in": "r²SCAN+rVV10", "starting_structure": "a calculated one from the Alexandria database"}, "values": {"sites": {"Li": {"Vzz_1e21_V_per_m2": -0.031, "asymmetry": 0.08, "isotope": "7Li", "quadrupole_coupling_size_MHz": 0.03, "highest_NQR_line_MHz": 0.015}, "Sn1": {"Vzz_1e21_V_per_m2": -9.93, "asymmetry": 0.31}, "Sn2": {"Vzz_1e21_V_per_m2": -10.6, "asymmetry": 0.52}, "Sn3": {"Vzz_1e21_V_per_m2": -4.56, "asymmetry": 0.18}, "Cl1": {"Vzz_1e21_V_per_m2": 6.64, "asymmetry": 0.54, "Vzz_axis": "along c", "isotope": "35Cl", "quadrupole_coupling_size_MHz": 13.1, "highest_NQR_line_MHz": 6.87}, "Cl2": {"Vzz_1e21_V_per_m2": 13.9, "asymmetry": 0.01, "Vzz_axis": "towards a neighbouring Sn", "isotope": "35Cl", "quadrupole_coupling_size_MHz": 27.4, "highest_NQR_line_MHz": 13.7}, "Cl3": {"Vzz_1e21_V_per_m2": 7.0, "asymmetry": 0.64, "Vzz_axis": "at 18° to its shortest bond (to Sn)", "isotope": "35Cl", "quadrupole_coupling_size_MHz": 13.8, "highest_NQR_line_MHz": 7.37}, "Cl4": {"Vzz_1e21_V_per_m2": 6.45, "asymmetry": 0.4, "Vzz_axis": "towards a neighbouring Sn", "isotope": "35Cl", "quadrupole_coupling_size_MHz": 12.7, "highest_NQR_line_MHz": 6.53}}}, "ground_state": {"method": "r²SCAN+rVV10", "program": "dft", "energy_above_hull_meV_per_atom": 52, "magnetic_order": "none"}, "notes_on_the_results": {"notes": ["By Löwdin's projections, Cl1's p orbital along the axis of Vzz holds 1.78 electrons, and the two across it 1.94 each on average; Cl2's p orbital along the axis of Vzz holds 1.64 electrons, and the two across it 1.93 each on average; Cl3's p orbital along the axis of Vzz holds 1.72 electrons, and the two across it 1.86 each on average. These counts move charge from anions to cations, so they compare only between sites with like neighbours, and to about 0.03 electron. In our tests such counts followed large changes of a gradient, but not always those of about 10%."]}, "run_times": {"this_property": ["r²SCAN+rVV10 single point with electric field gradients (19 atoms, 96 k-points): 17 s on 16 vCPUs (Intel Xeon).", "r²SCAN+rVV10 single point (19 atoms, 96 k-points): 25 s on 16 vCPUs (Intel Xeon).", "Together these used 11 vCPU-minutes."]}}